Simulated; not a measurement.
{"property": "capture of carriers at a defect's level", "host": "monoclinic HfO₂", "formula": "HfO2", "space_group": "P2_1/c", "defect": "Si on a site of Hf next to Sn on a site of Hf", "symbol": "Si_Hf–Sn_Hf", "level": "(-1/-2)", "series": ["Capture at the levels of Si_Hf–Sn_Hf in monoclinic HfO₂", "Capture at the (-1/-2) level of Si_Hf in monoclinic HfO₂, alone and with a neighbouring defect", "Capture at the (-1/-2) level of Sn_Hf in monoclinic HfO₂, alone and with a neighbouring defect"], "method": "Every value is calculated by DFT, and not measured, in our plane-wave PAW DFT code. Each is under its method's name: the screened hybrid HSE06; DD-r²SCAN, which is r²SCAN with a share of 1/ε∞ = 0.22 of unscreened exact exchange; the middle-range hybrid HISS; or plain r²SCAN, whose gap is too narrow. The cell has 144 sites, on r²SCAN's lattice, with one mean-value k-point and smooth cutoffs centred on 510 eV (HSE06 and HISS) and 540 eV (DD-r²SCAN and r²SCAN). Each charge's start came from a search of many sites, shapes and spins in r²SCAN and HSE06, on an earlier build. HSE06 relaxed those starts. To find two states that a downhill path joins, one charge's structure is then given the other charge and relaxed. Each method relaxed both states at those spins, and followed each along the line through the minima, with closed shells kept unpolarised. Lower electronic states were searched for at both minima's structures, and not at the other points. The points take a looser SCF tolerance than the default, which moved a test's energy by under 0.2 meV. Where the carrier leaves its orbital on the defect, the difference of the two curves is extended as a straight line. Levels have Kumagai and Oba's correction (Phys. Rev. B 89, 195205), and count from that method's own band edges. The ions beyond the cell are added, as a second vibration that a point charge displaces, to the relaxation energies, Huang–Rhys factors, light, barriers and cross-sections. Cross-sections follow Alkauskas, Yan and Van de Walle (Phys. Rev. B 90, 075202), on each method's anharmonic curves. All take HSE06's electron–phonon coupling with the bands within 26 meV of the edge, uncorrected for the cell's charge, and a point charge's Sommerfeld factor at HSE06's harmonic mean mass. That analysis is by our own code. There is no spin–orbit coupling, dispersion term, vibrational entropy or narrowing of the gap by vibrations.", "lab_check": {"result": "This kind missed most of the marks that were set before it was compared with measurements. Only its levels passed. The figures are HSE06's, mostly for Si, Ge and GaN, and no gate oxide or silicon nitride was checked.", "levels": "Passed in HSE06 and DD-r²SCAN, and missed in the other two. 55 of 57 were found, and missed by 0.13 eV on average (10% of the gap), and by up to 0.67. DD-r²SCAN's missed by 0.13, HISS's by 0.18 and r²SCAN's by 0.28. Differences within a host missed by 0.14 eV, which is 90% of their mean size, though those over 0.2 eV had the right sign in 93% of pairs. The only three in oxides (Ga₂O₃ and ZnO) were all about 0.4 eV too shallow (34 to 71% of their depth). HSE06's gaps of GaN and AlN are 8% too narrow, and the other hybrids' 5 to 16% too wide. Oxides' gaps may be further off.", "relaxation_energies": "Missed. 20 were too large by 0.17 eV on average (53% of the measured mean), as an offset and not a factor, and the other hybrids' were larger still. In GaN about 0.07 eV of that comes from how the measured ones are defined. Changes within a host were good to 28%, and those over 0.1 eV had the right sign in 96% of pairs. Ten phonon energies were 37% too low, largely as they leave out the ions beyond the cell.", "light": "Missed. All 16 energies were too low, by 0.45 eV on average (17%; DD-r²SCAN's missed by 12% and HISS's by 11%) and by up to 1.3 in ZnO, though changes over 0.2 eV within a host all had the right sign. Ten widths in GaN were within 11% on average, but their order was unreliable.", "cross_sections": "Missed badly. 30 of 44 got a value. The 16 that release under three times their relaxation energy were off by a median factor of 10, and by up to 10⁵. The other 14 were off by a median factor of about 6,000, and by up to 10¹⁰ or more, nearly all too low, as were all 7 at attractive centres.", "barriers": "Missed. The cross-sections' own had a value for only 11, which missed by 0.02 eV on average, or as much as their size. Of the 16 classical barriers on the curves, 8 were under 0.1 eV, and the rest were 0.12 to 2.3 eV. So a high barrier or a small cross-section here doesn't show that the real capture is slow."}, "known_error": "A random sample, of 69 levels of 25 defects, was repeated in HSE06 in a cell about twice as large, at one k-point. In gaps over 2 eV the levels moved by 0.3% of the gap on average, the relaxation energies by 1.5% of their mean and the barriers by 5% of theirs. In narrower gaps those were 1.3%, 7% and 27%, the last mostly in a few cases. Cross-sections typically moved under twofold, but at worst by over 10⁵ (in Ge). By the later, fuller set of those repeats, about one in nine distances between the minima, and one in seven Huang–Rhys factors, moved by 10% or more. Searching 26 crossings in all coordinates changed their barriers by about 20% of their mean, and lowered 5 by over 0.1 eV. In a small cell, VASP's HSE06 repeated 172 sums of the two relaxation energies to 0.3% of their mean in the wider gaps, and to 0.5% in the narrower. In one more it ended in another electronic state, and was 55% higher. A barrier that rests on an extended curve is rough. Searching 61 defects again, with three times the random moves, found a lower state at 7 of their 183 stable charges (4%).", "definitions": "Q is the mass-weighted distance along the straight line from the higher charge's minimum (x = 0) to the lower's (x = 1). A charge's relaxation energy is its energy at the other's structure above its own minimum. Its phonon energy is from the cell's curvature along Q about that minimum, and its Huang–Rhys factor counts the phonons in its relaxation. A barrier on the curves is the least classical energy at which the two states meet, with the carrier at its band's edge. Tunnelling or a crossing off the line can make a real activation energy far lower, and a repulsive centre's field adds to it. Marcus's is (released − λ)²/4λ, for the mean relaxation energy λ, where the two are within twofold. A capture is inverted if it releases more than the final charge's relaxation energy. Light's energies are vertical ones, between the level and that band's edge. They're given where they lie in the gap and both charges keep the carrier on the defect, and don't show that it glows. A width is at half height, for a Gaussian. It takes one vibration along the line for all those in the cell, and so is narrower than they would give wherever soft and stiff ones both take part. A cross-section is for direct capture by many phonons alone, into one final structure, and is the coefficient over √(3kT/m), with the density-of-states mass. It leaves out capture through excited or hydrogen-like states, other vibrations, Auger capture and light, so a real one can be far larger. The carrier is taken to be in its band, though many oxides trap holes by themselves. A host's atom between the sites, with an empty site beside it, has sometimes just swung aside by about 1 Å, with its bonds whole. A small v is a vacancy.", "notes_with_values_in_HSE06_unless_they_name_another_method": ["In this host HSE06 traps a hole with no defect, about 0.11 eV from its band's edge. So a defect binds one only by as much as its level is deeper than that.", "Some of these results are doubtful; see the notes after them."], "band_gap_eV": {"HSE06": 5.72, "DD-r²SCAN": 6.58, "HISS": 6.58, "r²SCAN": 4.59}, "level_above_valence_band_eV": {"HSE06": 3.96, "DD-r²SCAN": 4.51, "HISS": 4.65, "r²SCAN": 3.26}, "distance_between_the_minima_u½Å": {"HSE06": 2.25, "DD-r²SCAN": 2.27, "HISS": 2.29, "r²SCAN": 2.22}, "longest_move_of_an_atom_Å": {"HSE06": 0.22, "DD-r²SCAN": 0.22, "HISS": 0.22, "r²SCAN": 0.22}, "part_of_each_relaxation_energy_from_ions_beyond_the_cell_eV": 0.28, "states": [{"charge": -1, "net_spin_μB": 1, "structure_in_HSE06": "One Si lies 0.51 Å from a 7-fold site of Hf, with 4 O at 1.65 to 1.71 Å. Those two atoms are 3.92 Å apart.", "relaxation_energy_eV": {"HSE06": 1.19, "DD-r²SCAN": 1.25, "HISS": 1.32, "r²SCAN": 1.11}, "phonon_energy_meV": {"HSE06": 40, "DD-r²SCAN": 41, "HISS": 42, "r²SCAN": 38}, "Huang_Rhys_factor": {"HSE06": 26.0, "DD-r²SCAN": 27.0, "HISS": 28.0, "r²SCAN": 25.0}}, {"charge": -2, "net_spin_μB": 0, "structure_in_HSE06": "One Si lies 0.51 Å from a 7-fold site of Hf, with 4 O at 1.64 to 1.71 Å. One Sn lies on a 7-fold site of Hf, with 6 O at 2.12 to 2.56 Å. Those two atoms are 3.86 Å apart.", "relaxation_energy_eV": {"HSE06": 1.19, "DD-r²SCAN": 1.25, "HISS": 1.32, "r²SCAN": 1.08}, "phonon_energy_meV": {"HSE06": 39, "DD-r²SCAN": 39, "HISS": 40, "r²SCAN": 37}, "Huang_Rhys_factor": {"HSE06": 27.0, "DD-r²SCAN": 28.0, "HISS": 29.0, "r²SCAN": 25.0}}], "electron_capture": {"reaction": "Si_Hf–Sn_Hf(-1) + e⁻ → Si_Hf–Sn_Hf(-2)", "centre": "repulsive", "energy_released_eV": {"HSE06": 1.75, "DD-r²SCAN": 2.07, "HISS": 1.93, "r²SCAN": 1.33}, "barrier_on_the_curves_eV": {"HSE06": 0.08, "HISS": 0.08, "r²SCAN": 0.02}, "Marcus's_barrier_eV": {"HSE06": 0.07, "DD-r²SCAN": 0.13, "HISS": 0.07, "r²SCAN": 0.01}, "emitted_light_eV": {"HSE06": 0.56, "DD-r²SCAN": 0.82, "HISS": 0.61, "r²SCAN": 0.25}, "its_width_at_0_K_eV": {"DD-r²SCAN": 0.57}, "absorbed_light_that_frees_the_carrier_eV": {"HSE06": 2.95, "DD-r²SCAN": 3.32, "HISS": 3.24, "r²SCAN": 2.44}, "direct_multiphonon_cross_section_at_300_K_cm²": {"HSE06": 7.5e-18, "DD-r²SCAN": 1.2e-18, "HISS": 6.8e-18, "r²SCAN": 3.2e-17}, "its_range_among_the_hybrids_in_decades": 0.8, "in_HSE06": {"coupling_eV_per_u½Å": 0.02, "coupling_taken_at": "Si_Hf–Sn_Hf(-2)", "Sommerfeld_factor_at_300_K": 0.009, "coefficient_at_300_K_cm³_per_s": 7e-11, "cross_section_cm²": {"150 K": 1.3e-18, "450 K": 1.9e-17}, "its_activation_energy_near_300_K_eV": 0.06}}, "hole_capture": {"reaction": "Si_Hf–Sn_Hf(-2) + h⁺ → Si_Hf–Sn_Hf(-1)", "centre": "attractive", "energy_released_eV": {"HSE06": 3.96, "DD-r²SCAN": 4.51, "HISS": 4.65, "r²SCAN": 3.26}, "barrier_on_the_curves_eV": {"DD-r²SCAN": "over 2.5", "HISS": "over 2.5"}, "Marcus's_barrier_eV": {"HSE06": 1.61, "DD-r²SCAN": 2.13, "HISS": 2.1, "r²SCAN": 1.06}, "emitted_light_eV": {"HSE06": 2.77, "DD-r²SCAN": 3.26, "HISS": 3.33, "r²SCAN": 2.14}, "its_width_at_0_K_eV": {"HSE06": 0.56, "DD-r²SCAN": 0.57, "HISS": 0.59, "r²SCAN": 0.54}, "absorbed_light_that_frees_the_carrier_eV": {"HSE06": 5.16, "DD-r²SCAN": 5.76, "HISS": 5.97, "r²SCAN": 4.34}, "doubts_on_the_cross_section": "In HSE06 the capture releases over three times its relaxation energy, where one vibration gives far too little, and other routes usually take over. An attractive centre often captures much faster through its hydrogen-like states.", "direct_multiphonon_cross_section_at_300_K_cm²": {"HSE06": "under 1e-24", "DD-r²SCAN": "under 1e-24", "HISS": "under 1e-24", "r²SCAN": 1.1e-23}, "in_HSE06": {"coupling_eV_per_u½Å": 0.015, "coupling_taken_at": "Si_Hf–Sn_Hf(-1)", "Sommerfeld_factor_at_300_K": 30.0}}, "agreement_between_methods": {"the_level_lies": {"in the gap's upper half": "HSE06, DD-r²SCAN, HISS and r²SCAN"}, "the_lower_barrier_on_the_curves_is": {"the electron's": "HSE06, DD-r²SCAN, HISS and r²SCAN"}, "the_electron's_capture_is": {"inverted": "HSE06, DD-r²SCAN, HISS and r²SCAN"}, "the_hole's_capture_is": {"inverted": "HSE06, DD-r²SCAN, HISS and r²SCAN"}, "range_of_λ_among_the_hybrids_as_percent_of_its_mean": 10}, "atoms_in_HSE06": {"orbital_that_takes_the_carrier": "By Löwdin's projections at x = 0.5 and one k-point, which can make like atoms differ, it has 48% on Sn1 (mostly s), 8% on O8 (mostly p) and 6% on O9 (mostly p), and 2% on the half of the atoms that is furthest from the defect.", "bonds_and_near_distances_that_change_most_Å_from_-1_to_-2": ["O9–Sn1 2.326 → 2.527", "O8–Sn1 2.267 → 2.437", "O10–Sn1 2.434 → 2.562", "O8–Hf2 2.185 → 2.081", "O5–Sn1 2.049 → 2.148", "O8–Hf1 2.212 → 2.132"], "columns": "atom | place at x = 0, in Å from the defect's middle | move to x = 1, in Å | moments at x = 0 and 1, in μB | Bader charges likewise", "nearest_atoms": ["O1 | 1.27 0.46 1.52 | -0.01 0.01 -0.01 | 0.00 0.00 | -1.53 -1.54", "O2 | 0.59 2.84 0.54 | 0.00 0.02 0.01 | 0.00 0.00 | -1.56 -1.56", "O3 | -1.07 0.62 0.33 | -0.04 0.08 0.06 | 0.04 0.00 | -1.57 -1.58", "O6 | 1.77 -0.45 -1.03 | 0.07 -0.02 0.00 | 0.06 0.00 | -1.35 -1.36", "O7 | 0.71 -2.17 0.64 | 0.01 -0.04 0.08 | 0.05 0.00 | -1.35 -1.36", "O8 | -0.76 0.05 -2.77 | -0.06 0.10 -0.16 | 0.11 0.00 | -1.39 -1.40", "O9 | -1.70 -2.68 -0.24 | -0.13 -0.15 0.11 | 0.09 0.00 | -1.39 -1.40", "O11 | -1.72 -0.15 2.65 | 0.00 -0.01 0.01 | 0.00 0.00 | -1.36 -1.36", "Hf1 | -1.87 -1.06 -4.33 | 0.00 0.01 -0.02 | 0.01 0.00 | 2.76 2.76", "Hf2 | 0.36 1.51 -3.95 | -0.01 0.00 -0.03 | 0.01 0.00 | 2.77 2.76"]}, "curves_in_HSE06": {"columns": "x | Q in u½Å | the cell's energy in eV above its own minimum, of Si_Hf–Sn_Hf(-1) | of Si_Hf–Sn_Hf(-2). Brackets mark a point that the curve leaves out, as one charge's electrons are changing their state there or before it, and a dash one that wasn't obtained.", "points": ["-1.82 | -4.10 | (2.337) | –", "-1.21 | -2.72 | 1.338 | (3.450)", "-0.78 | -1.76 | 0.594 | (2.601)", "-0.38 | -0.86 | 0.144 | 1.682", "0.00 | 0.00 | 0.000 | 0.906", "0.25 | 0.56 | 0.060 | 0.514", "0.50 | 1.12 | 0.236 | 0.229", "0.75 | 1.69 | 0.521 | 0.057", "1.00 | 2.25 | 0.910 | 0.000", "1.39 | 3.13 | 1.708 | 0.137", "1.82 | 4.09 | 2.817 | 0.592", "2.27 | 5.10 | 4.200 | 1.389", "2.75 | 6.19 | (5.876) | 2.586"]}, "host_crystal": {"primitive_cell_Å": ["5.1136 0.0000 -0.0068", "0.0000 5.1816 0.0000", "-0.8647 0.0000 5.2237"], "supercell_matrix": [[-1, 2, -1], [1, 2, 1], [2, -1, -1]], "nearest_image_Å": 12.4, "means_over_directions_in_r²SCAN": {"optical_permittivity": 4.55, "static_permittivity": 17.6, "mean_longitudinal_optical_phonon_meV": 83}, "masses_of_one_band_and_valley_in_HSE06": {"electron": {"density_of_states": 1.6, "harmonic_mean": 1.3}, "hole": {"density_of_states": 3.1, "harmonic_mean": 2.7}}}, "notes_on_the_results": {"notes_with_values_in_HSE06_unless_they_name_another_method": ["Si_Hf–Sn_Hf(-1) is never the lowest charge (a negative U), by at least 0.31 eV: 0 and -2 are equal at 4.26 eV from the valence band's edge.", "When the lowest Si_Hf–Sn_Hf(-2) was given a hole, it relaxed to a state 0.16 eV above the lowest Si_Hf–Sn_Hf(-1)."]}, "run_times": ["HSE06 relaxation and search for lower electronic states in our DFT code, 4 runs (144 atoms): 33 to 42 s each on one H100.", "HSE06 in our DFT code: both charges' relaxations, the points of both curves, and the searches for lower electronic states (144 atoms): 220 s on one H100.", "HSE06 relaxation of the perfect supercell, and band edges in the primitive cell, in our DFT code (144 atoms): 19 s on one H200.", "HSE06 electron–phonon couplings with the band edges in our DFT code (144 atoms): 162 s on one H100.", "DD-r²SCAN in our DFT code: both charges' relaxations, the points of both curves, and the searches for lower electronic states (144 atoms): 290 s on one H100.", "DD-r²SCAN relaxation of the perfect supercell, and band edges in the primitive cell, in our DFT code (144 atoms): 17 s on one H200.", "HISS in our DFT code: both charges' relaxations, the points of both curves, and the searches for lower electronic states (144 atoms): 272 s on one H100.", "HISS relaxation of the perfect supercell, and band edges in the primitive cell, in our DFT code (144 atoms): 49 s on one H200.", "r²SCAN in our DFT code: both charges' relaxations, the points of both curves, and the searches for lower electronic states (144 atoms): 1,905 s on 32 vCPUs (Intel Xeon 6975P-C).", "r²SCAN relaxation of the perfect supercell, and band edges in the primitive cell, in our DFT code (144 atoms): 20 s on 32 vCPUs (AMD EPYC)."]}